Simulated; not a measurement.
{"formula": "Ba2ZnN", "space_group": "Pnma", "property": "orbital make-up of the electronic states", "method": {"name": "r²SCAN+rVV10, with Löwdin's projections of the states", "program": "our DFT code", "known_error": "In our tests on 61 crystals, our DFT code and VASP agreed within 0.05 eV on a centre and 1 point on a share nine times in ten, but another choice of orbitals often changes a share by 10 to 60% of itself, and typically moves a centre by 0.1 eV, or by 0.3 for an early metal's d and 0.7 for a metal's p."}, "notes": ["Our DFT code projects the states on free atoms' orbitals, made orthogonal by Löwdin's method, and our own script averages over energy, so counts and shares are approximate.", "A shell's centre is the mean energy of the middle 80% of its filled states, over all its element's atoms, and its marks are the means around their 10% and 90% points. Its count includes its share of the bonds, so a formally empty shell has one too.", "What a shell has below the lowest energy that is counted, as in the 2s bands of N, O and F, is left out, so its count can be short.", "In our tests against measurement (in arXiv:1505.05245 and arXiv:2007.11150), r²SCAN put the d states of Zn and Cd 1.6 to 3.2 eV too high.", "Energies are from the Fermi level, and states are counted down to −12 eV, or −17 for Ba 5p and Zn 3d. A shell may have gaps between its marks, so its centre is a mean and needn't be a level. Weight in a distant band can pull a mark far out, and the centre too.", "Densities of states are of both spins, and are converged to about 5%, except beside narrow peaks and in dips. Those at the Fermi level are averaged over about 0.1 eV, so beside a steep edge they take in its tail.", "The rest of the states lies in shells that aren't named, such as most elements' outer s, or in no orbital, as between the atoms. Most metals' empty p shells aren't projected on, so their neighbours' counts and shares take in part of that weight.", "The empty d shell of Ba is projected on for the shares, and not for the counts.", "The d shell of Ba is wide enough to take in part of the neighbours' states, so its weight at the Fermi level can be too high.", "These states are calculated without spin–orbit coupling, which would split Ba 5p."], "structure": {"cell": {"a": 7.773, "b": 5.537, "c": 10.737}, "sites": [["Ba", "4c", 0.0402, 0.25, 0.2018], ["Ba", "4c", 0.1353, 0.25, 0.5816], ["Zn", "4c", 0.2112, 0.25, 0.9151], ["N", "4c", 0.3344, 0.25, 0.0701]], "relaxed_in": "r²SCAN+rVV10", "starting_structure": "a calculated one from the Alexandria database"}, "values": {"filled_shells": {"Ba 5p": {"electrons_per_atom": 6.0, "centre_eV": -13.73, "lower_mark_eV": -14.5, "upper_mark_eV": -12.7}, "Zn 3d": {"electrons_per_atom": 10.0, "centre_eV": -7.01, "lower_mark_eV": -7.1, "upper_mark_eV": -6.9}, "N 2p": {"electrons_per_atom": 4.7, "centre_eV": -2.01, "lower_mark_eV": -4.2, "upper_mark_eV": -1.1}}, "states_at_the_fermi_level_per_eV_per_atom": 0.47, "mean_states_per_eV_per_atom_in_ranges_from_the_fermi_level": {"−1.5 to 0 eV": 0.58, "−0.3 to 0 eV": 0.63, "0 to 0.3 eV": 0.57, "0 to 1.5 eV": 0.54}, "shares_at_the_fermi_level_percent": {"Ba 5d": 64, "N 2p": 9, "the rest": 26}, "states_at_the_fermi_level_per_eV_per_atom_of_its_element": {"Ba 5d": 0.6, "Zn 3d": 0.008, "N 2p": 0.17}}, "ground_state": {"method": "r²SCAN+rVV10", "program": "our DFT code", "energy_above_hull_meV_per_atom": 85, "magnetic_order": "none"}, "notes_on_the_results": {"notes": ["Within 1.5 eV of the Fermi level the density of states, per eV and atom and averaged over about 0.1 eV, is highest (1.33) at −1.15 eV. It stays above half of that from −1.53 to −0.98 eV, which reaches beyond those 1.5 eV. Unaveraged, it is under 0.002, as in a gap or a very light band, from about −0.83 to −0.48 eV."]}, "run_times": {"this_property": ["Our DFT code, r²SCAN+rVV10 single point with density of states, 2 runs (16 atoms, 140 k-points, 648-point k-mesh for the density of states): 41 s to 2.0 min each on 16 vCPUs.", "Of these, the runs added for the analysis of the shells (methods run: r²SCAN+rVV10) used 11 vCPU-minutes.", "Of these, the runs added for the analysis of the Fermi level (methods run: r²SCAN+rVV10) used 33 vCPU-minutes.", "A calculation may also rest on runs that weren't added for it."]}}